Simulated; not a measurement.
{"formula": "ZrNiGa2", "space_group": "I4mm", "property": "surface energy and work function", "of": {"face": "(1 0 1)", "terminations": ["3 Zr, with 2 Ni at 0.21 Å beneath it as cut", "Ni, with Ga at 0.37 Å beneath it as cut"]}, "method": {"name": "r²SCAN on a slab", "program": "dft", "known_error": "In our r²SCAN tests, work functions were 0.2 eV too low on average and up to 0.7 (37 faces of 16 crystals), and five elements' mean surface energies within 21% of measurement; compounds' are untested."}, "notes": ["The slab has no spin, so any moment that Ni would take up at the face is left out.", "The surface stress is rough: in our test on one face of a metal, it went from 0.8 to 1.9 N/m with the mesh and the thickness.", "The cut breaks 22.1 Zr–Ga (2.81 to 3.11 Å), 11.1 Ni–Ga (2.42 to 2.62 Å), 8.8 Ga–Ga (2.66 to 3.15 Å), 7.7 Zr–Ni (2.79 to 2.99 Å) and 3.3 Zr–Zr (3.55 to 3.65 Å) bonds per nm², for the two new faces together.", "The slab's two sides differ, so its energy and stress are their means, and any pair of numbers is in the order of the terminations.", "The slab is bare and stoichiometric. A learned potential (PET-OMat) chose its cut and starting positions, from which r²SCAN relaxed it, with its middle held. A reconstruction may have been missed, and no other thickness was tried.", "The remaining notes are on the crystal's structure and ground state.", "A real form can lie above another if it is made at high pressure or temperature. DFT can also misrank two forms, as r²SCAN puts rutile above anatase, and hcp Co above bcc."], "caution": "The crystal's structure or ground state is in some doubt; see the notes after the results.", "values": {"mean_surface_energy_J_per_m2": 1.8, "work_function_eV": [3.9, 4.48], "mean_tensile_surface_stress_averaged_over_directions_N_per_m": 2.8, "outer_atoms_move_out_from_slab_middle_A": [{"Zr": {"least": -0.21, "greatest": -0.02}}, {"Ni": -0.45}]}, "structure": {"cell": {"a": 12.297, "c": 8.072}, "sites": [["Zr", "2a", 0, 0, 0], ["Zr", "2a", 0, 0, 0.438], ["Zr", "8c", 0.2033, 0.2033, 0.569], ["Zr", "8d", 0.2864, 0, 0.0604], ["Ni", "4b", 0, 0.5, 0.3314], ["Ni", "8c", 0.1626, 0.1626, 0.9039], ["Ni", "8d", 0.2175, 0, 0.4162], ["Ga", "8c", 0.1343, 0.1343, 0.2215], ["Ga", "8d", 0.1586, 0, 0.728], ["Ga", "8d", 0.3824, 0, 0.5799], ["Ga", "16e", 0.1407, 0.3522, 0.3171]], "relaxed_in": "r²SCAN", "starting_structure": "a calculated one from the Materials Project", "slab": {"atoms": 80, "thickness_A": 13.5, "surface_cell": {"a": 9.59, "b": 9.59, "gamma": 79.8}}}, "ground_state": {"method": "r²SCAN", "program": "dft", "energy_above_hull_meV_per_atom": 13, "magnetic_order": "none"}, "notes_on_the_results": {"notes": ["Another cut of this face gives 1.82 J/m², as the mean of its two sides.", "The remaining notes are on the crystal's structure and ground state.", "The crystal lies 13 meV per atom above another structure of this formula, one from Alexandria in space group Cmcm."]}, "run_times": {"this_property": ["The learned potential PET-OMat, first guess at the structure, which DFT may not use (40 atoms): 10 s on 4 vCPUs (Intel Xeon).", "The learned potential PET-OMat, screening and relaxations of candidate slabs, 4 runs: from 68 s (at most 112 atoms, 1 face) to 2.4 min (at most 112 atoms, 3 faces) on 16 vCPUs (AMD EPYC), summing to 7.5 min.", "r²SCAN relaxation in a fixed cell, 5 runs (80 atoms, cell with vacuum): from 3.0 min (15 k-points, 6 steps) to 7.1 min (20 k-points, 8 steps) on 16 vCPUs (Intel Xeon), summing to 22 min.", "r²SCAN single point, 8 runs: from 73 s (80 atoms, 35 k-points, cell with vacuum) to 8.5 min (80 atoms, 42 k-points, cell with vacuum) on 16 vCPUs, summing to 40 min.", "Together these used 18 vCPU-hours.", "These runs were for 5 cuts of its faces together."]}}